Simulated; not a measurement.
{"formula": "Eu4B4O11F2", "space_group": "C2/c", "property": "Bader charges", "method": {"name": "r²SCAN, with Bader's analysis of the density", "program": "our DFT code", "known_error": "In our tests on over 100 crystals, our DFT code's and VASP's mean charges of an element differed by 0.01 e in the median, and by about 0.3 e at most, in perchlorates, where our DFT code's match a calculation with all the electrons."}, "notes": ["Sites are numbered by element in the order of the structure's list, and are given only where an element's atoms differ by 0.05 e or more.", "A Bader charge is not an oxidation state: in a salt it's usually smaller, and in an alloy it also counts how the atoms share the space.", "Our own script averages the atoms' charges, and gives any maximum of the density on a bond between two like atoms of a non-metal or metalloid to those atoms.", "The remaining notes are on the crystal's structure and ground state.", "r²SCAN puts Eu's filled 4f levels too high, which narrows the gap of a compound of divalent Eu or closes it, and its volume can be 5% too small. It also binds trivalent Eu too weakly, by about 0.6 eV for each Eu atom beyond its usual error, in our test against measurement.", "Beside the open 4f shell of trivalent Ce, Eu or Yb, the gap in r²SCAN usually opens at the 4f levels, and was 4 to 8 times too narrow in our tests on five oxides.", "r²SCAN can choose the wrong magnetic order, or give one to a crystal that really has none."], "caution": "The crystal's structure or ground state is in some doubt; see the notes after the results.", "values": {"mean_charges_e": {"Eu": 2.18, "B": 2.42, "O": -1.52, "F": -0.83}, "charges_of_unlike_sites_e": {"O1": -1.56, "O2": -1.52, "O3": -1.59, "O4": -1.49, "O5": -1.54, "O6": -1.45}, "mean_basin_volumes_Å3": {"Eu": 14.5, "B": 1.3, "O": 12.1, "F": 12.2}}, "structure": {"cell": {"a": 13.719, "b": 4.688, "c": 13.702, "beta": 90.84}, "sites": [["Eu", "8f", 0.0611, 0.0134, 0.3707], ["Eu", "8f", 0.22, 0.0125, 0.1285], ["B", "8f", 0.0929, 0.4656, 0.2139], ["B", "8f", 0.0947, 0.4558, 0.5254], ["O", "4e", 0, 0.3412, 0.25], ["O", "8f", 0.0771, 0.1707, 0.537], ["O", "8f", 0.0895, 0.3655, 0.1062], ["O", "8f", 0.1015, 0.2358, 0.7268], ["O", "8f", 0.1136, 0.4435, 0.9346], ["O", "8f", 0.1721, 0.2996, 0.2575], ["F", "8f", 0.2301, 0.0224, 0.4282]], "relaxed_in": "r²SCAN", "starting_structure": "a calculated one from the Materials Project"}, "ground_state": {"method": "r²SCAN", "program": "our DFT code", "energy_above_hull_meV_per_atom": 22, "magnetic_order": "ferromagnetic"}, "notes_on_the_results": {"notes": ["The remaining notes are on the crystal's structure and ground state.", "Its Eu has a moment of about 6 μB, which marks it as trivalent, or nearly so. The real trivalent ion has no moment in its ground state, since its orbital moment, which is left out here, cancels its spin. r²SCAN also puts its one empty majority-spin 4f level at or just above the Fermi level, which closes any real gap or makes it far too narrow."]}, "run_times": {"this_property": ["Our DFT code, r²SCAN single point with Bader charges (42 atoms, 80 k-points, spin-polarised): 3.1 min on 16 vCPUs (AMD EPYC)."]}}